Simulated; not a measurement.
{"series": "Core levels after a step on hydroxylated α-Al₂O₃(0001), with 15.3 bridging OH per nm²: M(NEtMe)₄ binds at O–H and loses NEtMe as HNEtMe", "what_changes": "the central atom M", "about": "These values are gathered from the members' own records, and the series may have further members that aren't given here. A pair of members is compared in the methods that have both. The methods disagree on it if two put it in opposite orders, each by more than any stated margin, and it's otherwise too close to tell if one is within that margin. Signs are counted likewise. A percentage is null where the mean size is within the margin. Agreement between methods doesn't show that they're right.", "quantities": [{"quantity": "N 1s binding energy from the clean face's vacuum level, in eV", "methods_and_checks": ["Plane-wave PAW DFT in VASP 6.6.1, as the difference of total energies with and without a core hole, corrected on a surface for the hole's periodic images. Each functional takes the same structure, which r²SCAN+rVV10 in our DFT code relaxed, mostly from a learned potential's proposal. Each element's binding energies are tied to one measured line, so the functionals' agreement on their size shows little, and it's their changes between members that test them. The runs have a frozen core, and on our test molecules r²SCAN's 2p shifts of Al, Si, P and S were on average 6 to 7% larger than all-electron PySCF's, by up to 0.6 eV, and some metals' were off by as large a share or more. A small shift whose initial- and final-state parts nearly cancel can be off by a larger one. A member with unlike atoms of an element gives the sort that its note names. Unless the quantity names an element, that atom can be of another element from one member to the next, as the one that binds comes first. Outside metals each face has its own zero, its vacuum level, so a change of binding energy between faces includes that of their potentials, and spectra wouldn't show it as it stands. Members can differ in their site and coverage, and their own records have the known errors."], "members": [{"member": "Hf", "note": "1s of N in C9H24HfN3, bonded to 2 C and Hf; its own record has a doubt; its sort is unchecked against measurements", "r²SCAN": 401.33, "HSE06": 401.34, "PBEsol": 401.51}, {"member": "Zr", "note": "1s of N in C9H24N3Zr, bonded to 2 C and Zr; its own record has a doubt; its sort is unchecked against measurements", "r²SCAN": 401.25, "HSE06": 401.28, "PBEsol": 401.45}], "agreement": {"margin": 0.1, "all methods": {"on_each_member's_sign": {"agree": 2, "disagree": 0}, "on_each_pair's_order": {"agree": 0, "disagree": 0, "too_close_to_tell": 1}}, "HSE06 against r²SCAN": {"on_each_member's_sign": {"agree": 2, "disagree": 0}, "on_each_pair's_order": {"agree": 0, "disagree": 0, "too_close_to_tell": 1}, "mean_difference": 0.02, "mean_absolute_difference_as_percent_of_the_mean_size": 0.0, "mean_absolute_difference_in_changes_between_members_as_percent_of_their_mean_size": null}, "PBEsol against r²SCAN": {"on_each_member's_sign": {"agree": 2, "disagree": 0}, "on_each_pair's_order": {"agree": 0, "disagree": 0, "too_close_to_tell": 1}, "mean_difference": 0.19, "mean_absolute_difference_as_percent_of_the_mean_size": 0.0, "mean_absolute_difference_in_changes_between_members_as_percent_of_their_mean_size": null}}}, {"quantity": "C 1s binding energy from the clean face's vacuum level, in eV", "methods_and_checks": ["Plane-wave PAW DFT in VASP 6.6.1, as the difference of total energies with and without a core hole, corrected on a surface for the hole's periodic images. Each functional takes the same structure, which r²SCAN+rVV10 in our DFT code relaxed, mostly from a learned potential's proposal. Each element's binding energies are tied to one measured line, so the functionals' agreement on their size shows little, and it's their changes between members that test them. The runs have a frozen core, and on our test molecules r²SCAN's 2p shifts of Al, Si, P and S were on average 6 to 7% larger than all-electron PySCF's, by up to 0.6 eV, and some metals' were off by as large a share or more. A small shift whose initial- and final-state parts nearly cancel can be off by a larger one. A member with unlike atoms of an element gives the sort that its note names. Unless the quantity names an element, that atom can be of another element from one member to the next, as the one that binds comes first. Outside metals each face has its own zero, its vacuum level, so a change of binding energy between faces includes that of their potentials, and spectra wouldn't show it as it stands. Members can differ in their site and coverage, and their own records have the known errors."], "members": [{"member": "Hf", "note": "1s of C in C9H24HfN3, bonded to 3 H and N; its own record has a doubt; its sort is unchecked against measurements", "r²SCAN": 289.3, "HSE06": 289.31, "PBEsol": 289.28}, {"member": "Zr", "note": "1s of C in C9H24N3Zr, bonded to 3 H and N; its own record has a doubt; its sort is unchecked against measurements", "r²SCAN": 289.35, "HSE06": 289.36, "PBEsol": 289.33}], "agreement": {"margin": 0.1, "all methods": {"on_each_member's_sign": {"agree": 2, "disagree": 0}, "on_each_pair's_order": {"agree": 0, "disagree": 0, "too_close_to_tell": 1}}, "HSE06 against r²SCAN": {"on_each_member's_sign": {"agree": 2, "disagree": 0}, "on_each_pair's_order": {"agree": 0, "disagree": 0, "too_close_to_tell": 1}, "mean_difference": 0.01, "mean_absolute_difference_as_percent_of_the_mean_size": 0.0, "mean_absolute_difference_in_changes_between_members_as_percent_of_their_mean_size": null}, "PBEsol against r²SCAN": {"on_each_member's_sign": {"agree": 2, "disagree": 0}, "on_each_pair's_order": {"agree": 0, "disagree": 0, "too_close_to_tell": 1}, "mean_difference": -0.02, "mean_absolute_difference_as_percent_of_the_mean_size": 0.0, "mean_absolute_difference_in_changes_between_members_as_percent_of_their_mean_size": null}}}, {"quantity": "shift from the substrate's own line, of a surface atom that the species has changed, in eV", "methods_and_checks": ["Plane-wave PAW DFT in VASP 6.6.1, as the difference of total energies with and without a core hole, corrected on a surface for the hole's periodic images. Each functional takes the same structure, which r²SCAN+rVV10 in our DFT code relaxed, mostly from a learned potential's proposal. Each element's binding energies are tied to one measured line, so the functionals' agreement on their size shows little, and it's their changes between members that test them. The runs have a frozen core, and on our test molecules r²SCAN's 2p shifts of Al, Si, P and S were on average 6 to 7% larger than all-electron PySCF's, by up to 0.6 eV, and some metals' were off by as large a share or more. A small shift whose initial- and final-state parts nearly cancel can be off by a larger one. A member with unlike atoms of an element gives the sort that its note names. Unless the quantity names an element, that atom can be of another element from one member to the next, as the one that binds comes first. Outside metals each face has its own zero, its vacuum level, so a change of binding energy between faces includes that of their potentials, and spectra wouldn't show it as it stands. Members can differ in their site and coverage, and their own records have the known errors."], "members": [{"member": "Hf", "note": "1s of surface O bonded to 2 Al, and to Hf of the species; its own record has a doubt; its sort is unchecked against measurements", "r²SCAN": -0.78, "HSE06": -0.75, "PBEsol": -0.75}, {"member": "Zr", "note": "1s of surface O bonded to 2 Al, and to Zr of the species; its own record has a doubt; its sort is unchecked against measurements", "r²SCAN": -0.91, "HSE06": -0.86, "PBEsol": -0.87}], "agreement": {"margin": 0.1, "all methods": {"on_each_member's_sign": {"agree": 2, "disagree": 0}, "on_each_pair's_order": {"agree": 1, "disagree": 0}}, "HSE06 against r²SCAN": {"on_each_member's_sign": {"agree": 2, "disagree": 0}, "on_each_pair's_order": {"agree": 1, "disagree": 0}, "mean_difference": 0.04, "mean_absolute_difference_as_percent_of_the_mean_size": 4.7, "mean_absolute_difference_in_changes_between_members_as_percent_of_their_mean_size": 15.4}, "PBEsol against r²SCAN": {"on_each_member's_sign": {"agree": 2, "disagree": 0}, "on_each_pair's_order": {"agree": 1, "disagree": 0}, "mean_difference": 0.035, "mean_absolute_difference_as_percent_of_the_mean_size": 4.1, "mean_absolute_difference_in_changes_between_members_as_percent_of_their_mean_size": 7.7}}}]}